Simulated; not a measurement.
{"title": "Infrared bands before and after a step. Ligand's swap with surface hydrogen, on Ge(100)-(2×1), with one H on each dimer atom: HfCl₄ swaps Cl for the hydrogen of Ge–H", "sort": "ligand's swap with surface hydrogen", "process": "Steps of this sort occur in area-selective deposition. These molecules and this surface are one of many combinations that were calculated for comparison, and need not be a working process.", "equation": "Ge–H* + HfCl₄ → Ge–Cl* + HfHCl₃", "notation": "A star marks what is bound to the surface.", "surface": "Ge(100)-(2×1), with one H on each dimer atom", "molecules": ["HfCl₄, hafnium tetrachloride"], "series": [{"series": "on several surfaces: HfCl₄ swaps Cl for the hydrogen of X–H", "what_changes": "the surface", "here": "Ge(100)-(2×1), with one H on each dimer atom"}, {"series": "on Ge(100)-(2×1), with one H on each dimer atom: MCl₄ swaps Cl for the hydrogen of Ge–H", "what_changes": "the central atom M", "here": "Hf"}, {"series": "on Ge(100)-(2×1), with one H on each dimer atom: HfL₄ swaps L for the hydrogen of Ge–H", "what_changes": "the ligand L", "here": "Cl"}], "method": {"structures": "The slab was cut from the bulk crystal, with 7 atomic layers and an H-capped back. The lowest 2 layers and their H are held. The cell has r²SCAN+rVV10's own lattice constants. A learned potential (or in a few steps a rule) proposed the step's product, and r²SCAN+rVV10 in our DFT code relaxed it and the surface before the step. Lower forms may exist. The periodic cell is 11.31 by 11.31 Å at 90°, with about 10 Å of vacuum along z. For this record each method relaxed all but the 32 held atoms again, in that same cell, by our quasi-Newton optimiser on VASP's forces, to 0.015 eV/Å unless a doubt says otherwise.", "dft": "Plane-wave PAW DFT in VASP 6.6.1, with a cutoff of 520 eV, a 2×2 mesh of k-points shifted from Γ by 0.5 and 0.5 of a step, Gaussian smearing of 0.01 eV, a dipole correction, and no spin unless a note says so. The slab's Ge has no semicore shells, but for some or all of the atoms that move. A value is r²SCAN+rVV10's unless it names another method.", "vibrations": "Each method's force constants are from central differences of its forces, at ±0.03 Å, or ±0.015 Å for an H on C, N, O, F or another H. Only the atoms whose positions are listed move: the added and the reacting groups, some other groups whose bond to H the step stretches, shortens or turns, and some of the atoms that hold them. The others are held in place, and atoms that a translation of the slab relates share their constants.", "bands": "A band gathers nearby modes with one assignment, and gives their summed intensity and their mean wavenumber, weighted by the intensities of r²SCAN+rVV10's modes. Another method's modes, and those with every moving H replaced by D, are matched by overlap, and left out where that is poor. Modes under 300 cm⁻¹ aren't given, nor the slab's own, nor most that are dark because like groups move out of phase. A band's coupling is the kinetic energy that the held neighbours would have as free masses, as a share of its own. It's stated from 4%, where the band is less sure, and the band is left out from 8%, or from 30% for a ligand's own motion. Some that are given still lie among the slab's own phonons, and would mix with them.", "assignments": "Our code makes the assignments, by each bond's share of the potential energy and the bends' kinetic energies. Shares are rough for bends, and for bonds in a ring or a bridge, so a name with a share under half is unsure too. “On” lists a group's bonded neighbours, and a dash says nothing of a bond's order. A force constant is the Cartesian one between the bond's two atoms, along the bond, and not a valence one.", "intensities": "An intensity is the usual double-harmonic one, per mole of cells, for only the named directions of the field. The normal one is from the slope of the whole cell's dipole, so it includes the slab's screening, and is that for a field in the vacuum. That slope is found from the forces in fields of ±0.1 V/Å. The in-plane one sums both directions, from PBEsol's Born charges by perturbation theory, with no dipole correction. These are rough on so few k-points, and what their sum misses zero by is taken off the slab's own heavy atoms. ", "anharmonicity": "“With anharmonicity” is an estimate for stretches of H, which takes each bond as a Morse oscillator whose exponent is from DFT's forces at ±0.06 Å, with one exponent for all of a carbon's H. It's rough for hydrogen-bonded groups."}, "known_errors": ["Against 31 measured bands of groups on semiconductors, r²SCAN+rVV10's wavenumbers (with anharmonicity for stretches of H, and otherwise harmonic) are a median 0.6% off, or 12 cm⁻¹, with 12 too high. 30 are within 6%, and the worst is 7% off. Of 23 differences of 20 cm⁻¹ or more between like bands, 23 have the right sign, and their median error is 30%. That passed our marks, which were a median of 2.5%, nine in ten within 6%, four signs in five, and differences to 50%.", "Intensities weren't checked on surfaces. In 21 measured bands of 8 small gases, r²SCAN+rVV10's are a median 18% off, and lie between 0.7 and 1.6 times the measured ones, which are themselves unsure by 10 to 20%.", "On 10 structures, letting one more shell of atoms move moved the bands above 1200 cm⁻¹ by a median of under 0.1% (at most 0.9%), and moved or split the lower ones by a median 0.7% (at most 7.4%). The former's intensities of over 10 km/mol changed by a median of under 1% (at most 87%).", "On 10 structures, a cutoff of 800 eV with finer grids (or on a metal a finer k-mesh and semicore shells) moved the bands above 1200 cm⁻¹ by a median 0.4% (at most 0.9%), and moved or split the lower ones by a median 0.2% (at most 2.1%). The former's intensities of over 10 km/mol changed by a median 3% (at most 25%).", "Wavenumbers are unscaled, and are for this one structure at rest, with its periodic images moving in phase. Overtones, Fermi resonances, line widths, temperature, other conformers and sites, and coupling to groups that are held are all left out."], "before_the_step": {"moving_atoms": "GeH", "modes_given": "3 of 6", "bands": [{"assignment": "Ge–H stretch of GeH on three Ge", "at": "Ge50", "modes": 1, "harmonic_per_cm": {"r²SCAN+rVV10": 2057, "rev-vdW-DF2": 1965, "PBEsol": 1997}, "with_anharmonicity_per_cm": 1976, "harmonic_with_D_per_cm": 1464, "bond_Å": {"r²SCAN+rVV10": 1.541, "rev-vdW-DF2": 1.557, "PBEsol": 1.549}, "force_constant_eV_per_Å2": 15.0}, {"assignment": "bend of GeH on three Ge", "at": "Ge50", "modes": 2, "harmonic_per_cm": {"r²SCAN+rVV10": 555, "rev-vdW-DF2": 516, "PBEsol": 527}, "range_per_cm": [552, 557], "harmonic_with_D_per_cm": 396, "normal_intensity_km_per_mol": {"r²SCAN+rVV10": 0.3, "rev-vdW-DF2": 0.3, "PBEsol": 0.2}}], "agreement": "rev-vdW-DF2's wavenumbers lie a mean 5.7% below r²SCAN+rVV10's. PBEsol's wavenumbers lie a mean 4.0% below r²SCAN+rVV10's.", "positions_Å": "Ge50 9.02 7.95 14.04; H74 8.64 8.33 15.48"}, "after_the_step": {"moving_atoms": "GeCl", "modes_given": "1 of 6", "bands": [{"assignment": "Ge–Cl stretch of Cl on Ge", "at": "Cl82", "modes": 1, "harmonic_per_cm": {"r²SCAN+rVV10": 380, "rev-vdW-DF2": 359, "PBEsol": 371}, "bond_Å": {"r²SCAN+rVV10": 2.194, "rev-vdW-DF2": 2.215, "PBEsol": 2.195}, "force_constant_eV_per_Å2": 11.3}], "agreement": "rev-vdW-DF2's wavenumbers lie a mean 5.5% below r²SCAN+rVV10's. PBEsol's wavenumbers lie a mean 2.4% below r²SCAN+rVV10's.", "positions_Å": "Ge50 9.03 7.94 13.96; Cl82 8.48 8.49 16.01"}, "difference_spectrum": {"about": "r²SCAN+rVV10's harmonic spectrum of the moving groups alone, after the step less before, for a field along the normal, with Gaussian lines 20 cm⁻¹ wide at half height. These are its largest peaks above 950 cm⁻¹ that come from the bands given, each as the km/mol of one line of the same height. A band that only shifts makes a loss beside a gain, though one of the two can be too low or too weak to be listed. Gases aren't included. Nor are any groups that were held, whose intensities can change by as much or more, as an adsorbate screens or turns them.", "peaks": [{"per_cm": 2057, "mostly": "Ge–H stretch of GeH on three Ge"}], "held_groups": "By PBEsol's forces in fields of ±0.1 V/Å, and with each bond as a local mode, the held bonds' stretches' summed normal intensity goes from 176 to 132 km/mol for 7 Ge–H."}, "run_times": ["r²SCAN+rVV10 relaxation in VASP, after a rough warm-up in PBEsol, 2 runs (80 atoms): 539 to 676 s each on 32 vCPUs (AMD EPYC).", "r²SCAN+rVV10 force constants and dipole derivatives by finite differences in VASP, after a rough warm-up in PBEsol, 2 runs (80 atoms): 2,511 to 3,018 s each on 32 vCPUs (AMD EPYC).", "r²SCAN+rVV10 forces in two fields along the normal in VASP, after a rough warm-up in PBEsol, 2 runs (80 atoms): 510 to 574 s each on 32 vCPUs (AMD EPYC).", "rev-vdW-DF2 relaxation in VASP, after a rough warm-up in PBEsol, 2 runs (80 atoms): 1,021 to 1,325 s each on 16 vCPUs (AMD EPYC, Intel Xeon).", "rev-vdW-DF2 force constants and dipole derivatives by finite differences in VASP, after a rough warm-up in PBEsol, 2 runs (80 atoms): 2,074 to 3,002 s each on 16 vCPUs (AMD EPYC).", "rev-vdW-DF2 forces in two fields along the normal in VASP, after a rough warm-up in PBEsol, 2 runs (80 atoms): 441 to 481 s each on 16 vCPUs (AMD EPYC).", "PBEsol relaxation in VASP, after a rough warm-up in PBEsol, 2 runs (80 atoms): 273 to 323 s each on 16 vCPUs (AMD EPYC).", "PBEsol force constants and dipole derivatives by finite differences in VASP, after a rough warm-up in PBEsol, 2 runs (80 atoms): 1,130 to 1,190 s each on 16 vCPUs (AMD EPYC, Intel Xeon).", "PBEsol Born charges by perturbation theory in VASP, after a rough warm-up in PBEsol, 2 runs (80 atoms): 1,297 to 2,596 s each on 16 vCPUs (AMD EPYC, Intel Xeon).", "PBEsol forces in two fields along the normal in VASP, after a rough warm-up in PBEsol, 2 runs (80 atoms): 400 to 451 s each on 16 vCPUs (AMD EPYC)."]}